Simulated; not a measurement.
{"formula": "Sr3CaV4O12", "space_group": "Cm", "property": "effective masses", "method": {"name": "r²SCAN+U without spin–orbit coupling or phonons, as the bare bands' conductivity masses, averaged over each edge's carriers at 300 K", "program": "The DFT code and BoltzTraP2 26.3.1"}, "notes": ["A carrier's mass is the harmonic mean over directions.", "The distance to the next band is the least at one k-point, among the states within 0.1 eV of the edge.", "The moments are held in their order, which a real crystal may have lost at 300 K. Another order, even of nearly the same energy, can halve or double a heavy mass.", "Values are capped at 50 mₑ. A heavier mass is only rough, and the interpolation's noise can make it far too light.", "The calculated cell is nearly 16 copies of a smaller one. That folds the bands, so the next band can be the same one, brought from another wavevector.", "These masses can depend strongly on the U, and with the same U two codes differed by a quarter in one of our tests. Real carriers in such a crystal may hop as small polarons, which are left out.", "The remaining notes are on the crystal's structure and ground state.", "r²SCAN+U can choose the wrong magnetic order, or give one to a crystal that really has none.", "A U can give moments to a compound with one d electron that really has none, as it does the metal SrVO₃, and VO₂, whose ions really pair.", "With a U, an order of the d orbitals can distort a crystal far more than it really does."], "caution": "Some of these results are doubtful; see the notes after them.", "structure": {"cell": {"a": 10.852, "b": 7.704, "c": 12.094, "beta": 116.46}, "sites": [["Sr", "4b", 0, 0.2492, 0], ["Sr", "4b", 0.1281, 0.2506, 0.7489], ["Sr", "4b", 0.2578, 0.2497, 0.4984], ["Ca", "4b", 0.377, 0.2495, 0.2478], ["V", "2a", 0.004, 0, 0.4973], ["V", "2a", 0.1292, 0, 0.2506], ["V", "2a", 0.2543, 0, 0.0012], ["V", "2a", 0.3792, 0, 0.7463], ["V", "2a", 0.5058, 0, 0.4936], ["V", "2a", 0.6287, 0, 0.2482], ["V", "2a", 0.7511, 0, 0.0032], ["V", "2a", 0.8776, 0, 0.7503], ["O", "2a", 0.0608, 0, 0.8654], ["O", "2a", 0.0829, 0, 0.3765], ["O", "2a", 0.1692, 0, 0.115], ["O", "2a", 0.1863, 0, 0.6233], ["O", "2a", 0.3178, 0, 0.8838], ["O", "2a", 0.324, 0, 0.3586], ["O", "2a", 0.4298, 0, 0.1405], ["O", "2a", 0.4369, 0, 0.615], ["O", "2a", 0.5706, 0, 0.8703], ["O", "2a", 0.5849, 0, 0.3887], ["O", "2a", 0.6718, 0, 0.1149], ["O", "2a", 0.6964, 0, 0.6347], ["O", "2a", 0.8239, 0, 0.8824], ["O", "2a", 0.8293, 0, 0.3621], ["O", "2a", 0.9292, 0, 0.1339], ["O", "2a", 0.9338, 0, 0.6164], ["O", "4b", 0.0047, 0.2501, 0.4945], ["O", "4b", 0.1289, 0.2571, 0.2508], ["O", "4b", 0.2514, 0.2487, 0.0055], ["O", "4b", 0.3776, 0.2403, 0.7495]], "relaxed_in": "r²SCAN+U (U = 1 eV on V)", "starting_structure": "a calculated one from the Materials Project"}, "values": {"electron_mass_mₑ": 2.3, "electron_masses_by_direction_mₑ": {"along a": 0.8, "normal to the ab plane": 18, "along b": "over 50"}, "electron_density_of_states_mass_mₑ": 5.3, "effective_density_of_conduction_states_at_300_K_per_cm3": 3.1e+20, "distance_to_the_next_conduction_band_of_its_spin_eV": 0.13, "hole_mass_mₑ": 4.7, "hole_masses_by_direction_mₑ": {"along b": 2.5, "at 19° from c": 4.5, "at 19° from the normal to the bc plane": 44}, "hole_density_of_states_mass_mₑ": 8.9, "effective_density_of_valence_states_at_300_K_per_cm3": 6.7e+20, "distance_to_the_next_valence_band_of_its_spin_eV": 0.03}, "ground_state": {"method": "r²SCAN+U", "program": "dft", "energy_above_hull_meV_per_atom": 29, "magnetic_order": "antiferromagnetic"}, "notes_on_the_results": {"notes": ["Electrons: 0.80 mₑ along a, 17.6 normal to the ab plane and 610 along b, with a harmonic mean of 2.29. Their density-of-states mass, with all bands and valleys, is 5.30 mₑ. At the edge's own wavevector, the next band of its spin lies 0.23 eV higher. Among the states within 0.1 eV of the edge, that vertical distance falls to about 0.13 eV.", "The gap of these bands, 0.61 eV, is well under HSE06's, 1.97, but HSE06 can overstate the gaps of such compounds, so either may be the nearer.", "The remaining notes are on the crystal's structure and ground state.", "The crystal's relaxation began in space group Fmmm with 40 atoms in the primitive cell, and didn't keep that symmetry."], "on_the_method": {"known_error": "We have no test on magnets or on bands as narrow as its holes', whose masses depend strongly on the functional and the U, and whose real carriers often hop as small polarons."}}, "run_times": {"this_property": ["r²SCAN+U single point with band energies, 9 runs (80 atoms, 49 k-points, spin-polarised): from 88 s (bands at 1 k-point) to 15 min (bands at 131 k-points) on 16 vCPUs, summing to 72 min.", "BoltzTraP2, band interpolation and Boltzmann transport (80 atoms, 30 bands, 426 irreducible k-points): 6 s on 4 vCPUs (AMD EPYC).", "Together these used 19 vCPU-hours."]}}